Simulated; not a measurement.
{"formula": "FeSn4", "space_group": "P4/mmm", "property": "magnetocrystalline anisotropy and orbital moments", "method": {"name": "r²SCAN with spin–orbit coupling, in the projected form, by second variation, summed by tetrahedra", "program": "dft", "known_error": "On 20 ferromagnetic metals in our tests, given their measured structures and orders, it had the measured easy direction for 16 and the anisotropy constant within a factor of two for 10, but another order can reverse its sign. r²SCAN has no unique form for spins that can tilt. On 60 random magnets with small cells, in the DFT code but with smearing, older PAW data and coarser k-meshes, the spin–orbit part in its multicollinear form, which we trust less, differed from the projected form's by a median of 21%, and had the other sign for 6. In the projected form, second variation came within 10% of self-consistent runs for 56 of the 58 of those that had both."}, "notes": ["The anisotropy is for 0 K, and includes the dipolar energy. We haven't tested the orbital moments against measurements.", "The remaining notes are on the crystal's structure and ground state.", "r²SCAN puts the magnetic metals Cr, Fe and Co too low in energy beside many of their compounds, so one that has been made can seem unstable, most of all where that element is among its competing phases. r²SCAN puts grey tin, the reference for Sn, about 0.1 eV per atom too far below white tin, the metal (against the real difference in Mehl et al., arXiv:2010.07168). So a metal's formation energy can be about 0.1 eV too high for each Sn atom, as our fit to measured intermetallics also finds, with a wide scatter. That changes its energy above the hull only where elemental Sn is a competing phase.", "r²SCAN can give a metal moments that are too large, or that the real one lacks, and can choose the wrong order."], "caution": "The crystal's structure or ground state is in some doubt; see the notes after the results.", "values": {"anisotropy_constant_MJ_per_m3": -0.91, "anisotropy_energy_meV_per_magnetic_atom": -0.68, "easy_plane_at_right_angles_to": "c", "direction_is_clear_of_the_k_point_error": true, "orbital_moments_μB": {"spins along c": {"Fe": 0.085}, "spins along a": {"Fe": 0.089}}}, "structure": {"cell": {"a": 6.23, "c": 3.113}, "sites": [["Fe", "1a", 0, 0, 0], ["Sn", "4k", 0.261, 0.261, 0.5]], "relaxed_in": "r²SCAN", "starting_structure": "a calculated one from the Alexandria database"}, "ground_state": {"method": "r²SCAN", "program": "dft", "energy_above_hull_meV_per_atom": 136, "magnetic_order": "antiferromagnetic"}, "notes_on_the_results": {"notes": ["In the calculated order, spins are opposed in all of the Fe–Fe pairs at 3.11 Å. The real crystal's pattern can be another.", "Spin–orbit coupling is added to the collinear state by second variation. In r²SCAN the spin moments within atomic spheres are Fe ±2.73 μB.", "The spins lie in the plane at right angles to c. Along c they cost 0.68 meV per magnetic atom more, so K = −0.91 MJ/m³, to within about 0.04 from the k-points and how they are summed.", "In meV per magnetic atom, the energy along a less that along c is made of −0.65 from spin–orbit coupling in second variation with smearing, +0.00 from removing the smearing and −0.03 from the dipolar fields between the atoms (without a sample's shape). Half the change in each element's spin–orbit energy is Fe −0.39, Sn −0.25. That splits what two elements cause together equally between them, and would add up to the first part if second order were exact.", "Orbital moments are means over a site's atoms, projected on orthogonalised (Löwdin) atomic orbitals, in second variation, and positive where parallel to the atom's spin.", "The dipolar part is summed over the spin density of the run without spin–orbit coupling. It leaves out each atom's field on itself, taking an atom to be all the points that lie nearest to it.", "In its projected form, r²SCAN sees the spin density only along the direction that is being tested, so a tilt of the spins away from that direction has no exchange field.", "The finest k-mesh has 2,000 points. The directions' energies are summed on it by tetrahedra, which have no smearing but converge more slowly with the k-mesh. The density, the spin and orbital moments and the elements' shares have a Gaussian smearing of 0.1 eV. The PAW data and the cutoff, of 561 eV, are the defaults of the DFT code.", "The remaining notes are on the crystal's structure and ground state.", "The crystal's relaxation moved far from the starting structure.", "The crystal's relaxation began in space group P4/mcc with 10 atoms in the primitive cell, and ended within 0.03 Å of the higher symmetry of space group P4/mmm."]}, "run_times": {"this_property": ["r²SCAN single point (10 atoms, 250 k-points, spin-polarised): 81 s on 4 vCPUs (Intel Xeon).", "NumPy and SciPy, dipolar sum over the spin density: 14 s on 4 vCPUs (Intel Xeon).", "r²SCAN single point with force-theorem magnetic anisotropy, continued from the converged state (10 atoms, 250 k-points, 2,000-point k-mesh for the non-self-consistent bands, spin-polarised): 13 min on 4 vCPUs (Intel Xeon).", "Together these used 60 vCPU-minutes."]}}